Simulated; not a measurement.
{"formula": "SrFePu2N4", "space_group": "Cmcm", "property": "band gap", "method": {"name": "HSE06, without phonons or spin–orbit coupling", "program": "dft", "known_error": "We have no test on such magnets, and in our tests on four magnetic dioxides of actinides HSE06 missed the measured gap by 0.3 eV on average."}, "notes": ["Whether the gap is direct is judged in the zone of the magnetic cell, which is twice as large as the crystal's primitive cell and folds its bands.", "HSE06 can open a false gap in a magnetic chalcogenide, pnictide or intermetallic compound of V, Cr, Fe, Co or Ni that is really a metal, or make a real gap far too wide: in one of our tests three times the measured one.", "HSE06 with spin–orbit coupling isn't set up here for magnets.", "Spin–orbit coupling, which is left out, splits a partly filled f shell, and may change this gap markedly.", "The remaining notes are on the crystal's structure and ground state.", "A partly filled 5f shell has several states in r²SCAN, and a calculation can end in one that is up to 0.1 eV per atom above the lowest, with another gap and another ranking of the magnetic orders. In our tests, r²SCAN's volumes for metals with moments on plutonium ran from 6% too small to 10% too large.", "The ground state's moments on plutonium are the spins alone, without the orbital moments that spin–orbit coupling brings. The real moments on plutonium, and their order, may be quite different, and in many such metals they vanish.", "DFT can miss strong correlation in the 5f bands of plutonium, so the real states at the Fermi level may be quite different.", "r²SCAN can give a metal moments that are too large, or that the real one lacks, and can choose the wrong order."], "caution": "The crystal's structure or ground state is in some doubt; see the notes after the results.", "structure": {"cell": {"a": 3.524, "b": 11.688, "c": 11.572}, "sites": [["Sr", "4c", 0, 0.1015, 0.25], ["Fe", "4c", 0, 0.8359, 0.25], ["Pu", "8f", 0, 0.3694, 0.0524], ["N", "4a", 0, 0, 0], ["N", "4c", 0, 0.4219, 0.25], ["N", "8f", 0, 0.2563, 0.6111]], "relaxed_in": "r²SCAN", "starting_structure": "a calculated one from the Alexandria database"}, "values": {"band_gap_eV": 0.44, "gap_type": "direct", "least_direct_gap_eV": 0.44, "band_gap_with_spin_orbit_eV": null}, "ground_state": {"method": "r²SCAN", "program": "dft", "energy_above_hull_meV_per_atom": 1, "band_gap_eV": 0.0, "band_gap_with_spin_orbit_eV": 0.0, "magnetic_order": "antiferromagnetic"}, "notes_on_the_results": {"notes": ["The remaining notes are on the crystal's structure and ground state.", "Without a U, r²SCAN may turn an insulating nitride with moments into a metal: in our tests HSE06 opened a gap of over 0.3 eV in 12 of 40 such metals."]}, "run_times": {"this_property": ["HSE06 single point with band energies, with its SCF unconverged, 2 runs (32 atoms, 32 k-points, spin-polarised): 4.3 min (bands at 4 k-points) and 4.3 min (bands at 3 k-points) on 32 vCPUs (Intel Xeon).", "HSE06 single point with band energies, 3 runs (32 atoms, 32 k-points, spin-polarised): from 14 min (bands at 4 k-points) to 39 min (bands at 3 k-points) on 32 vCPUs (Intel Xeon), summing to 71 min.", "PBEsol+U single point, 2 runs (32 atoms, 6 k-points, spin-polarised): 49 s to 9.3 min each on 4 vCPUs (Intel Xeon).", "PBEsol+U search for the lowest filling of the orbitals (32 atoms, 6 k-points, spin-polarised, light settings): 5.9 min on 4 vCPUs (Intel Xeon).", "Together these used 43 vCPU-hours."]}}